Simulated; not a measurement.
{"formula": "Ti4Ru3Al", "space_group": "Pmmm", "property": "plasma frequency and Fermi velocity", "method": {"name": "r²SCAN", "program": "The DFT code and BoltzTraP2 26.3.1", "known_error": "In our tests on 28 metals, its plasma frequencies missed the measured ones by 13% in the median and were mostly too high, most of all in the magnets Fe and FeSn, at 1.7 and 2.6 times the measured."}, "notes": ["BoltzTraP2 interpolated the bands from 760 irreducible k-points. The sums over the Fermi surface are at 300 K, without spin–orbit coupling. The plasma frequency is Drude's, unscreened. All electrons are taken to have one mean free path λ, which isn't calculated. Correlations that make electrons heavier are left out."], "structure": {"cell": {"a": 3.111, "b": 4.358, "c": 8.692}, "sites": [["Ti", "1a", 0, 0, 0], ["Ti", "1c", 0, 0, 0.5], ["Ti", "2r", 0, 0.5, 0.2408], ["Ru", "1f", 0.5, 0.5, 0], ["Ru", "2s", 0.5, 0, 0.2535], ["Al", "1h", 0.5, 0.5, 0.5]], "relaxed_in": "r²SCAN", "starting_structure": "a calculated one from the Alexandria database"}, "values": {"plasma_frequency_eV": 2.9, "rms_fermi_velocity_1e5_m_per_s": 3.45, "resistivity_times_mean_free_path_1e-16_ohm_m2": 22.0, "lowest_plasma_frequency_eV": 2.35, "highest_plasma_frequency_eV": 3.24, "resistivity_times_mean_free_path_along_best_axis_1e-16_ohm_m2": 18.1, "resistivity_times_mean_free_path_along_worst_axis_1e-16_ohm_m2": 30.7}, "ground_state": {"method": "r²SCAN", "program": "dft", "energy_above_hull_meV_per_atom": 41, "magnetic_order": "none"}, "notes_on_the_results": {"notes": ["The plasma frequency is 3.24 eV along a, 3.04 along b and 2.35 along c, with a root mean square of 2.90. On their own k-mesh, these sums have 0.40 states per eV and atom at the Fermi level.", "The resistivity times λ is 18.1 × 10⁻¹⁶ Ω m² along a, 20.5 along b and 30.7 along c, with a harmonic mean of 22.0."]}, "run_times": {"this_property": ["r²SCAN single point with band energies (8 atoms, 378 k-points, bands at 120 k-points): 18 s on 4 vCPUs (AMD EPYC).", "r²SCAN single point with band energies, 4 runs (8 atoms, 378 k-points): from 8 s (bands at 304 k-points) to 13 s (bands at 760 k-points) on 16 vCPUs (AMD EPYC), summing to 41 s.", "BoltzTraP2, band interpolation and Boltzmann transport, 3 runs (8 atoms): from 5 s (8 bands, 120 irreducible k-points) to 8 s (9 bands, 760 irreducible k-points) on 4 vCPUs (AMD EPYC), summing to 19 s.", "Together these used 13 vCPU-minutes."]}}